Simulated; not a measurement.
{"formula": "CdZnSe2", "space_group": "I-42d", "property": "Seebeck coefficient against doping and temperature", "of": {"carriers": "electrons"}, "method": {"name": "Boltzmann equation at a constant relaxation time, on HSE06's bands with spin–orbit coupling, as our own script fitted them to its levels and r²SCAN's", "program": "The DFT code and BoltzTraP2 26.3.1"}, "notes": ["BoltzTraP2 interpolated the bands from 120 k-points that symmetry leaves distinct, and misses further points near the edges by about 1 meV.", "Each mass is that of one parabolic band with as many electrons and the same conductivity or Seebeck coefficient.", "The values without an axis are for grains of all orientations side by side.", "While one sign of carrier conducts, the coefficient depends on how the relaxation time changes with energy, and not on its length. The second set of values has scattering in proportion to the density of states, which in doped crystals missed measurements by more, nearly always falling short, and sometimes had the wrong sign.", "The highest power factor is sought among the dopings of 10¹⁷ to 10²¹ per cm³ that give the coefficient the carriers' own sign, and leave the Fermi level within 0.5 eV of the gap.", "Doping only moves the Fermi level in the static crystal's bands, which is crude at 10²¹ per cm³. Phonon drag and polarons are left out, and whether the crystal can be so doped or so heated isn't calculated.", "The remaining notes are on the crystal's structure and ground state.", "The gap in r²SCAN+rVV10 is typically 20 to 30% too narrow, by our tests."], "caution": "Some of these results are doubtful; see the notes after them.", "structure": {"cell": {"a": 5.895, "c": 11.604}, "sites": [["Cd", "4a", 0, 0, 0], ["Zn", "4b", 0, 0, 0.5], ["Se", "8d", 0.278, 0.25, 0.125]], "relaxed_in": "r²SCAN+rVV10", "starting_structure": "a calculated one from the Alexandria database"}, "values": {"net_doping_per_cm3": [1e+18, 1e+19, 1e+20, 1e+21], "seebeck_coefficient_microvolt_per_K": {"300 K": [-231, -80, -22, null], "600 K": [-320, -143, -43, null], "900 K": [-376, -190, -64, null]}, "seebeck_coefficient_with_scattering_by_density_of_states_microvolt_per_K": {"300 K": [-182, -48, -6, null], "600 K": [-265, -96, -12, null], "900 K": [-316, -134, -21, null]}, "seebeck_coefficient_by_axis_microvolt_per_K": {"a": {"300 K": [-231, -80, -22, null], "600 K": [-320, -143, -43, null], "900 K": [-376, -190, -64, null]}, "c": {"300 K": [-230, -80, -21, null], "600 K": [-320, -143, -43, null], "900 K": [-375, -190, -64, null]}}, "conductivity_over_relaxation_time_1e18_per_ohm_m_s": {"300 K": [0.21, 2.0, 14, null], "600 K": [0.2, 1.9, 14, null], "900 K": [0.19, 1.8, 14, null]}, "conductivity_over_relaxation_time_by_axis_1e18_per_ohm_m_s": {"a": {"300 K": [0.21, 2.0, 14, null], "600 K": [0.2, 1.9, 14, null], "900 K": [0.19, 1.8, 14, null]}, "c": {"300 K": [0.21, 2.0, 14, null], "600 K": [0.2, 1.9, 14, null], "900 K": [0.19, 1.8, 13, null]}}, "fermi_level_above_the_conduction_band_bottom_eV": {"300 K": [0.0, 0.12, 0.49, null], "600 K": [-0.06, 0.1, 0.48, null], "900 K": [-0.14, 0.07, 0.47, null]}, "conductivity_mass_in_electron_masses": {"300 K": [0.13, 0.14, 0.2, null], "600 K": [0.14, 0.15, 0.2, null], "900 K": [0.15, 0.16, 0.21, null]}, "seebeck_mass_in_electron_masses": {"300 K": [0.12, 0.13, 0.15, null], "600 K": [0.13, 0.13, 0.16, null], "900 K": [0.13, 0.14, 0.16, null]}, "highest_power_factor_over_relaxation_time_1e10_W_per_m_K2_s": {"300 K": 1.4, "600 K": 3.9, "900 K": 6.9}, "doping_at_that_power_factor_per_cm3": {"300 K": 4e+18, "600 K": 1e+19, "900 K": 2e+19}, "seebeck_coefficient_at_that_power_factor_microvolt_per_K": {"300 K": -133, "600 K": -136, "900 K": -135}, "gap_of_these_bands_eV": 1.79}, "ground_state": {"method": "r²SCAN+rVV10", "program": "dft", "energy_above_hull_meV_per_atom": 4, "magnetic_order": "none"}, "notes_on_the_results": {"notes": ["The bands are r²SCAN's, corrected by a fit to HSE06's own levels at 36 k-points. Near the edges the fit misses a point that is left out of it by about 1 meV, on average.", "The bands have a gap of 1.79 eV, against a gap of 1.30 eV in r²SCAN with spin–orbit coupling.", "Within 0.3 eV of their bottom, the conduction bands have minima at Γ (one valley).", "A null Seebeck coefficient at one doping is where the Fermi level would lie over 0.5 eV beyond the gap, which wasn't calculated."], "on_the_method": {"known_error": "In our only tests with gaps over 1 eV in r²SCAN, on three oxides and TiCoSb, whose gaps reach 2.2 eV, it fell short of all 14 measured coefficients, typically by a third."}}, "run_times": {"this_property": ["r²SCAN single point, 2 runs (8 atoms): 6 s (75 k-points) and 8 s (200 k-points) on 4 vCPUs (AMD EPYC).", "r²SCAN single point with band energies, 2 runs (8 atoms, 75 k-points): 6 s (bands at 3 k-points) and 10 s (bands at 49 k-points) on 4 vCPUs (AMD EPYC).", "r²SCAN+SOC single point with band energies, 4 runs (8 atoms, 75 k-points): from 9 s (bands at 16 k-points) to 24 s (bands at 58 k-points) on 16 vCPUs (AMD EPYC), summing to 72 s.", "r²SCAN+SOC single point with band energies (8 atoms, 75 k-points, bands at 5 k-points): 31 s on 4 vCPUs (AMD EPYC).", "Gaussian-process model of a hybrid's correction to the bands, 3 runs: 2 s each on 4 vCPUs (Intel Xeon), summing to 6 s.", "HSE06+SOC single point with band energies, 2 runs (8 atoms, 16 k-points, light settings): 3.0 min (bands at 13 k-points) and 3.4 min (bands at 18 k-points) on 16 vCPUs (AMD EPYC).", "BoltzTraP2, band interpolation and Boltzmann transport (8 atoms, 10 bands, 120 irreducible k-points): 11 s on 4 vCPUs (Intel Xeon).", "BoltzTraP2, band interpolation and search for valleys (8 atoms, 10 bands, 120 irreducible k-points): 8 s on 4 vCPUs (Intel Xeon).", "Together these used 2.1 vCPU-hours."]}}